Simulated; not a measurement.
{"formula": "PdCu5", "space_group": "Amm2", "property": "relaxed structure and formation energy", "method": {"name": "r²SCAN", "program": "dft", "known_error": "On alloys and other crystals with few anions or none in our tests, it missed measured formation enthalpies by 0.05 eV per atom and volumes by 1.5% on average. Its competing phases and elements may have used any of our builds. Put on one zero, their energies agreed within 0.13 meV per atom in nine of ten, but about one magnetic run in fifty ended in another state."}, "notes": ["A learned potential took the relaxation's first steps, and DFT finished it. No distortion of lower symmetry was looked for, except any that an order of spins or orbitals brings, so the crystal may be unstable against one.", "The hull is built from a list of measured and predicted phases of these elements, in the same method. Most of those were relaxed by a learned potential and then loosely by DFT, which in a few left the potential's cell as it was.", "In our tests the cohesive energies of 22 transition metals missed by 0.4 eV per atom on average, and a compound carries its elements' errors in proportion.", "The states at the Fermi level are averaged over about 0.1 eV.", "A label such as Cu1 counts that element's sites, in the structure's order.", "The formation energy is relative to fcc Pd (ferromagnetic in r²SCAN, unlike the real metal; the moments lower that metal by about 10 meV per Pd atom) and fcc Cu."], "structure": {"cell": {"a": 4.195, "b": 2.655, "c": 13.074}, "sites": [["Pd", "2a", 0, 0, 0], ["Cu", "2a", 0, 0, 0.3291], ["Cu", "2a", 0, 0, 0.6706], ["Cu", "2b", 0.5, 0, 0.2162], ["Cu", "2b", 0.5, 0, 0.5528], ["Cu", "2b", 0.5, 0, 0.8799]], "relaxed_in": "r²SCAN", "before_relaxation": {"source": "a calculated one from the Alexandria database", "space_group": "Amm2", "cell": {"a": 4.264, "b": 2.683, "c": 13.257}, "sites": [["Pd", "2a", 0, 0, 0], ["Cu", "2a", 0, 0, 0.3293], ["Cu", "2a", 0, 0, 0.6704], ["Cu", "2b", 0.5, 0, 0.2174], ["Cu", "2b", 0.5, 0, 0.5539], ["Cu", "2b", 0.5, 0, 0.8813]]}}, "values": {"formation_energy_eV_per_atom": -0.031, "energy_above_hull_meV_per_atom": 37, "cohesive_energy_eV_per_atom": 3.96, "band_gap_eV": 0.0, "states_at_fermi_level_per_eV_per_atom": 0.31, "unenhanced_sommerfeld_coefficient_mJ_per_K2_per_mol_of_atoms": 0.72, "density_g_per_cm3": 9.67, "volume_Å3_per_atom": 12.14, "magnetic_order": "none", "dimensions_of_bonding": 3, "is_polar": true, "nearest_neighbours_Å": {"Cu–Cu": 2.46, "Pd–Cu": 2.58}, "neighbours": {"Pd": "10 Cu (4 at 2.58, 4 at 2.60 and 2 at 2.62 Å) and 2 Pd at 2.66 Å [anticuboctahedron]", "Cu1": "10 Cu (2 at 2.46, 6 at 2.57 and 2 at 2.66 Å) and 2 Pd at 2.60 Å [anticuboctahedron]", "Cu2": "10 Cu at 2.46 to 2.66 Å and 2 Pd at 2.60 Å [anticuboctahedron]", "Cu3": "12 Cu at 2.52 to 2.66 Å [anticuboctahedron]", "Cu4": "8 Cu at 2.52 to 2.66 Å and 4 Pd at 2.58 Å [anticuboctahedron]", "Cu5": "10 Cu at 2.52 to 2.66 Å and 2 Pd at 2.62 Å [anticuboctahedron]"}, "lowest_mixture_of_other_formulas": [{"formula": "PdCu3", "space_group": "P4/mmm", "share_of_atoms": 0.667, "formation_energy_eV_per_atom": -0.102, "structure_is_from": "the Materials Project"}, {"formula": "Cu", "share_of_atoms": 0.333}], "energy_above_that_mixture_meV_per_atom": 37}, "notes_on_the_results": {"notes": ["Another structure of this formula, one from Alexandria in space group Cmmm, lies 31 meV per atom below the crystal. That structure has a formation energy of −0.062 eV per atom and 12.1 Å³ per atom, and is listed with 6 atoms in its primitive cell. On its own mesh of k-points, that structure's gap is zero in r²SCAN.", "No lower state came from starting with parallel or opposed spins."]}, "run_times": {"relaxation_and_ground_state": ["The learned potential PET-MAD, first guess at the structure, which DFT may not use (6 atoms): 15 s on 4 vCPUs (AMD EPYC).", "r²SCAN single point, 9 runs: from 19 s (6 atoms, 480 k-points, light settings) to 96 s (12 atoms, 240 k-points, spin-polarised, light settings) on 4 vCPUs (Intel Xeon), summing to 7.6 min.", "r²SCAN single point, 2 runs (12 atoms, 240 k-points, spin-polarised, light settings): 25 to 32 s each on 16 vCPUs (Intel Xeon).", "r²SCAN relaxation (6 atoms, 480 k-points, 5 steps): 32 s on 4 vCPUs (Intel Xeon).", "r²SCAN relaxation (6 atoms, 1,260 k-points, 5 steps): 25 s on 16 vCPUs (Intel Xeon).", "r²SCAN single point with band energies (6 atoms, 630 k-points, bands at 481 k-points): 25 s on 16 vCPUs (Intel Xeon).", "Together these used 62 vCPU-minutes."]}}